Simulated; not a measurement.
{"formula": "SrLa2Ga6", "space_group": "P6/mmm", "property": "optical response and colour of a metal", "method": {"name": "r²SCAN", "program": "dft", "known_error": "In our tests on 21 metals, its reflectance near 633 nm missed the measured one by 4 percentage points in the median, but by 19 to 28 in copper, TiN and AuAl₂, and in an earlier test by 38 in VN."}, "notes": ["The spectrum is that of independent particles, without local fields or spin–orbit coupling. The free electrons' damping isn't calculated, but taken as 0.1 eV. The transitions between bands are smeared by 0.1 eV, and their lifetimes, which would smooth peaks and dips, are left out.", "A reflectance is a flat surface's at normal incidence, and the colour is that of its mirror reflection in daylight. They and ε are means over polarisations. The film is free-standing and has that mean ε, and the sunlight is AM1.5G. The sphere is far smaller than the wavelength, and a value for a range is a mean over photon energy. The dip is the lowest clear local minimum from 390 to 750 nm, and its place is only rough.", "r²SCAN misplaces the f levels of La, so the transitions from or to them are unreliable.", "The lowest plasmon is taken as the first energy at which ε₁ rises through zero with an ε₂ under 2, or under 5 if that zero is sharp. The strongest peak of energy loss can lie far higher. Over 8 eV ε₁ often grazes zero, so the plasmon can be many eV wide, and another zero could have counted. Its energy hasn't been tested against measurement."], "values": {"unscreened_plasma_energy_of_free_electrons_eV": 3.06, "polarisation_of_plasmon_and_onset": "none, as they are those of the mean ε", "lowest_plasmon_eV": 12.8, "interband_onset_eV": null, "reflectance_percent": {"450 nm": 45, "550 nm": 40, "633 nm": 42, "650 nm": 43}, "permittivity_at_633_nm": {"ε1": 2.3, "ε2": 12}, "dip_in_reflectance": {"wavelength_nm": 560, "reflectance_percent": 40}, "interband_ε2": {"0.5 eV": 30, "0.75 eV": 23, "1 eV": 21, "1.25 eV": 18, "1.5 eV": 23, "2 eV": 12, "3 eV": 15, "5 eV": 8.7}, "colour_CIELAB": {"L*": 70, "a*": 2, "b*": -4, "C*": 5}, "sunlight_absorbed_by_an_opaque_piece_percent": 51, "daylight_through_a_10_nm_film_percent": 34, "width_of_hyperbolic_range_eV": 0.0, "absorption_of_a_small_sphere_in_water_um2_per_um3": {"400 to 700 nm": 14, "700 to 1350 nm": 6.9}, "mean_interband_ε2_from_800_to_2500_nm": 23}, "structure": {"cell": {"a": 7.459, "c": 4.555}, "sites": [["Sr", "1a", 0, 0, 0], ["La", "2c", "1/3", "2/3", 0], ["Ga", "6k", 0.3353, 0, 0.5]], "relaxed_in": "r²SCAN", "starting_structure": "a calculated one from the Alexandria database"}, "ground_state": {"method": "r²SCAN", "program": "dft", "energy_above_hull_meV_per_atom": 10, "magnetic_order": "none"}, "notes_on_the_results": {"notes": ["The free electrons' plasma energy is 3.06 eV (3.0 across c and 3.1 along c). The mean ε₁ first rises through zero at 0.76 eV, but with an ε₂ of 25 that is too damped to count as a plasmon. The lowest zero that is sharp, or has little loss, is the plasmon at 12.80 eV.", "Up to 8 eV, the mean ε₂ of the transitions between bands has local peaks of 23 at 1.5 eV and 15 at 2.9 eV. It is already over 1 at 0.3 eV, the lowest energy that is looked at, so no onset is given. A clear window, in which it stays under 1 just above the plasmon, is looked for only where the plasmon lies under 5 eV.", "At 633 nm, by axis, ε is 0.23 + 14i across c and 6.4 + 7.0i along c. Depending on the polarisation, it reflects 48% across c and 30% along c, a contrast of 18 points.", "The absorption of a small sphere of it in water has no strong, clear peak between 0.5 and 5 eV, but rises to 60 μm² per μm³ by 5 eV. The sphere's plasmon needs ε₁ near −3.5 and a small ε₂.", "From 2.88 eV to 3.95 eV, ε₁ is negative for one polarisation and positive for another, and that is the widest of several such stretches. But to count as hyperbolic it has to be larger in size than ε₂ in both, and no such range is 0.05 eV wide. Within that stretch it comes nearest at 3.19 eV, where ε is −3.0 + 13i across c and 2.8 + 12i along c."]}, "run_times": {"this_property": ["r²SCAN single point with independent-particle optics (9 atoms, 360 k-points, 147 bands, k·p interpolation between the k-points): 86 s on 4 vCPUs (AMD EPYC)."]}}